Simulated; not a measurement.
{"material": "PbHf₀.₇₅Sn₀.₂₅O₃/Sr₀.₅Ca₀.₅HfO₃ on Sr₀.₅Ca₀.₅HfO₃(001)", "family": "junctions of perovskite oxides", "design": {"substrate": "Sr0.5Ca0.5HfO3", "face": "001", "first": "PbHf0.75Sn0.25O3", "second": "Sr0.5Ca0.5HfO3"}, "junction": "PbHf₀.₇₅Sn₀.₂₅O₃/Sr₀.₅Ca₀.₅HfO₃ on Sr₀.₅Ca₀.₅HfO₃(001)", "structure": "perovskite", "substrate": "Sr₀.₅Ca₀.₅HfO₃", "face": "(001)", "method": {"program": "dft", "version": "0.2.0 for most permittivities and relaxations of superlattices", "settings": "PAW at 520 eV. Each layer is relaxed in r²SCAN as a strained bulk crystal. Its band edges are those of a dielectric-dependent hybrid, which is PBE0 with its share of exact exchange set once to the inverse of the layer's electronic permittivity in r²SCAN. r²SCAN adds the shifts from a finer k-mesh and from spin–orbit coupling. The potentials at the atoms of an r²SCAN superlattice line up the two layers, whose middles are held while the interfaces relax, and the barriers are the mean of its two interfaces'."}, "check_against_measurements": {"summary": "The barrier for holes was compared with five measured junctions (Schafranek et al., 2011; Treske et al., 2015; Baniecki et al., 2017; Kim et al., 2019; Hoffmann et al., 2026), which are too few for a verdict. Two of the five are photoemission values that their authors think 0.3 and 0.4 eV too small, and two more junctions were left out since laboratories disagree. Its mean error was 0.58 eV in a value, more than the measured values' mean size of 0.34 eV, and 0.43 eV in a change between two junctions, which beats predicting no change (0.73 eV) only through one of the five. Two barriers calculated as 1.1 eV were measured as 0.16 and 0.30 eV, and one calculated as −0.54 eV as 0.15 eV. HSE06, which hadn't been chosen beforehand, did better on the same five, with 0.37 eV in a value and 0.16 eV in a change. The barrier for electrons did worse than predicting no change, with a mean error of 1.2 eV on six junctions, whose values were derived from valence offsets and gaps, or from tunnelling fits that their authors call underestimates (Kim et al., 2017 and 2019; Cho et al., 2021). Alloys and the gaps are unchecked.", "properties": {"barrier for holes": {"bar": "missed, with too few cases, an error in a change of 0.43 eV, against a bar of 0.35 and 0.73 for predicting no change, and an error in a value of 0.58 eV, against a bar of 0.17", "least_change_taken_as_resolved": "0.75 eV"}}, "failed": {"barrier for electrons": "an error in a change of 0.83 eV, against a bar of 0.13 and 0.27 for predicting no change"}}, "warnings": "An alloy is one small ordered cell, the interfaces are undoped, and the atoms don't vibrate. Whether a layer could be grown, or would relax its strain, separate or take another structure, is untested. Each bulk layer keeps a centre of inversion, so a ferroelectric is calculated unpolarised. The superlattice's free planes can polarise. In five junctions with a titanate, barring their moves in the plane changed the r²SCAN line-up by up to 0.05 eV. Relaxed in the DFT code's r²SCAN, eleven alloys' lattice constants lay from 0.1% below to 0.8% above the interpolated ones, so an alloy's strains can be out by that much. Two B cations in equal amounts are in rock-salt order, whose gap may be far from a random alloy's. The layers share an AO plane at one interface and a BO₂ plane at the other, and the barriers are the mean of the two. Those planes leave no charge even where the cations' valences differ, so any electron gas is left out.", "definitions": "The barrier for electrons is the second layer's conduction edge less the first's, and that for holes is the first's valence edge less the second's. Of the four methods, the last is the result, and the only one that the check against measurements speaks of. The substrate only sets the lattice in the plane. Strain is positive under tension, against a lattice that in an alloy is interpolated linearly between calculated ones.", "barriers_from_the_first_layer_into_the_second_eV": {"r²SCAN": {"electrons": 1.603, "holes": 0.477}, "HSE06": {"electrons": 1.831, "holes": 0.763}, "dielectric-dependent hybrid": {"electrons": 2.037, "holes": 1.1}, "that hybrid with spin–orbit coupling": {"electrons": 2.339, "holes": 1.051}}, "calculated_alignment": "straddling (type I)", "layers": [{"material": "PbHf₀.₇₅Sn₀.₂₅O₃", "is_an_ordered_model_of_an_alloy": true, "strains_along_the_cell_vectors_in_the_plane_percent": [-1.55, -1.55], "principal_strains_in_the_plane_percent": [-1.55, -1.55], "strain_along_the_growth_percent": 1.66, "mean_bonds_A": {"Hf–O": 2.077, "Sn–O": 2.06}, "mean_B_O_B_angles_degrees": {"in the plane": 157.8, "across the plane": 165.4}, "electronic_permittivity_r2scan": 5.7, "share_of_exact_exchange": 0.175, "orbitals_of_the_edges_r2scan": {"valence": {"O 2p": 0.745, "Pb 6s": 0.241, "Pb 6p": 0.007}, "conduction": {"O 2s": 0.15, "O 2p": 0.042, "Hf 5s": 0.007, "Hf 5d": 0.04, "Pb 6p": 0.758}}, "gap_eV": {"r²SCAN": 2.695, "HSE06": 3.268, "dielectric-dependent hybrid": 3.427, "that hybrid with spin–orbit coupling": 3.102}, "structure_before_relaxing_A": {"symbols": ["O", "O", "O", "O", "O", "O", "O", "O", "O", "O", "O", "O", "Hf", "Hf", "Hf", "Sn", "Pb", "Pb", "Pb", "Pb"], "cell": [[5.71, 0.0, 0.0], [0.0, 5.71, 0.0], [0.0, 0.0, 8.279324]], "positions": [[1.28475, 1.57025, -0.206994], [4.13975, 1.28475, 0.206994], [1.57025, 4.42525, -0.206994], [4.42525, 4.13975, 0.206994], [0.285485, 0.0, 2.069831], [2.569515, 2.855, 2.069831], [1.57025, 1.28475, 4.346656], [4.42525, 1.57025, 3.932668], [1.28475, 4.13975, 4.346656], [4.13975, 4.42525, 3.932668], [-0.285485, 0.0, 6.209493], [3.140485, 2.855, 6.209493], [0.0, 0.0, 0.0], [2.855, 2.855, 0.0], [0.0, 0.0, 4.139662], [2.855, 2.855, 4.139662], [2.855, 0.0, 2.069831], [0.0, 2.855, 2.069831], [2.855, 0.0, 6.209493], [0.0, 2.855, 6.209493]]}, "structure_after_relaxing_A": {"symbols": ["O", "O", "O", "O", "O", "O", "O", "O", "O", "O", "O", "O", "Hf", "Hf", "Hf", "Sn", "Pb", "Pb", "Pb", "Pb"], "cell": [[5.71, 0.0, 0.0], [0.0, 5.71, 0.0], [-0.036664, -0.034501, 8.338161]], "positions": [[1.088455, 1.696052, 8.338018], [3.997696, 1.144014, 0.19923], [1.67564, 4.531485, 8.138931], [4.584881, 3.979447, 0.000143], [0.17209, -0.192486, 2.083183], [2.649249, 3.041037, 2.087414], [1.655081, 1.180511, 4.166507], [4.474645, 1.634542, 3.955842], [1.198691, 4.040956, 4.382319], [4.018255, 4.494988, 4.171654], [5.501246, 0.157984, 6.254978], [3.024087, 2.634461, 6.250747], [0.0, 0.0, -0.0], [2.855, 2.855, -0.0], [-0.018332, -0.017251, 4.169081], [2.836668, 2.837749, 4.169081], [2.799454, -0.058214, 2.129073], [0.049596, 2.898925, 2.05964], [2.873882, 0.023712, 6.209088], [-0.08626, 2.776574, 6.278521]]}}, {"material": "Sr₀.₅Ca₀.₅HfO₃", "is_an_ordered_model_of_an_alloy": true, "strains_along_the_cell_vectors_in_the_plane_percent": [0.0, 0.0], "principal_strains_in_the_plane_percent": [0.0, 0.0], "strain_along_the_growth_percent": 0.19, "mean_bonds_A": {"Hf–O": 2.083}, "mean_B_O_B_angles_degrees": {"in the plane": 151.8, "across the plane": 151.9}, "electronic_permittivity_r2scan": 4.09, "share_of_exact_exchange": 0.245, "orbitals_of_the_edges_r2scan": {"valence": {"O 2p": 0.981, "Hf 5p": 0.007, "Hf 4f": 0.009}, "conduction": {"O 2p": 0.031, "Hf 5d": 0.968}}, "gap_eV": {"r²SCAN": 4.775, "HSE06": 5.863, "dielectric-dependent hybrid": 6.564, "that hybrid with spin–orbit coupling": 6.492}, "structure_before_relaxing_A": {"symbols": ["O", "O", "O", "O", "O", "O", "O", "O", "O", "O", "O", "O", "Hf", "Hf", "Hf", "Hf", "Sr", "Ca", "Sr", "Ca"], "cell": [[5.71, 0.0, 0.0], [0.0, 5.71, 0.0], [0.0, 0.0, 8.076]], "positions": [[1.28475, 1.57025, -0.201879], [4.13975, 1.28475, 0.201879], [1.57025, 4.42525, -0.201879], [4.42525, 4.13975, 0.201879], [0.28553, 0.0, 2.019], [2.56947, 2.855, 2.019], [1.28475, 1.57025, 4.239879], [4.13975, 1.28475, 3.836121], [1.57025, 4.42525, 4.239879], [4.42525, 4.13975, 3.836121], [-0.28553, 0.0, 6.057], [3.14053, 2.855, 6.057], [0.0, 0.0, 0.0], [2.855, 2.855, 0.0], [0.0, 0.0, 4.038], [2.855, 2.855, 4.038], [2.855, 0.0, 2.019], [0.0, 2.855, 2.019], [2.855, 0.0, 6.057], [0.0, 2.855, 6.057]]}, "structure_after_relaxing_A": {"symbols": ["O", "O", "O", "O", "O", "O", "O", "O", "O", "O", "O", "O", "Hf", "Hf", "Hf", "Hf", "Sr", "Ca", "Sr", "Ca"], "cell": [[5.71, 0.0, 0.0], [0.0, 5.71, 0.0], [0.0, 0.0, 8.091514]], "positions": [[1.161416, 1.694394, 7.667524], [4.02748, 1.173497, 0.265478], [1.68252, 4.536503, 7.826037], [4.548584, 4.015606, 0.42399], [0.415022, 0.261975, 2.022879], [2.334186, 2.880703, 2.022879], [1.161416, 1.694394, 4.469747], [4.02748, 1.173497, 3.78028], [1.68252, 4.536503, 4.311235], [4.548584, 4.015606, 3.621767], [5.294978, -0.261975, 6.068636], [3.375814, 2.829297, 6.068636], [0.0, 0.0, -0.0], [2.855, 2.855, -0.0], [0.0, 0.0, 4.045757], [2.855, 2.855, 4.045757], [2.888147, -0.187887, 2.022879], [-0.024605, 2.652103, 2.022879], [2.821853, 0.187887, 6.068636], [0.024605, 3.057897, 6.068636]]}}], "superlattice": {"thicknesses_A": {"PbHf₀.₇₅Sn₀.₂₅O₃": 22.9, "Sr₀.₅Ca₀.₅HfO₃": 26.3}, "atoms_held": [1, 3, 6, 8, 11, 14, 17, 20, 23, 26, 29, 31, 34, 36, 39, 42, 45, 48, 51, 53, 56, 59, 63, 66, 70, 73, 76, 79, 82, 85, 89, 92, 95, 98, 102, 105, 108, 111, 115, 118], "structure_before_relaxing_A": {"symbols": ["O", "O", "O", "O", "O", "O", "O", "O", "O", "O", "O", "O", "O", "O", "O", "O", "O", "O", "O", "O", "O", "O", "O", "O", "O", "O", "O", "O", "O", "O", "O", "O", "O", "Hf", "Hf", "Hf", "Hf", "Hf", "Hf", "Hf", "Hf", "Sn", "Sn", "Sn", "Pb", "Pb", "Pb", "Pb", "Pb", "Pb", "Pb", "Pb", "Pb", "Pb", "Pb", "O", "O", "O", "O", "O", "O", "O", "O", "O", "O", "O", "O", "O", "O", "O", "O", "O", "O", "O", "O", "O", "O", "O", "O", "O", "O", "O", "O", "O", "O", "O", "O", "O", "O", "O", "O", "O", "O", "O", "Hf", "Hf", "Hf", "Hf", "Hf", "Hf", "Hf", "Hf", "Hf", "Hf", "Hf", "Hf", "Hf", "Sr", "Sr", "Sr", "Ca", "Ca", "Ca", "Sr", "Sr", "Sr", "Sr", "Ca", "Ca", "Ca"], "cell": [[5.71, 0.0, 0.0], [0.0, 5.71, 0.0], [-0.100826, -0.094878, 49.227363]], "positions": [[1.024293, 1.635675, 49.22722], [1.088455, 1.696052, 8.338018], [1.051791, 1.661551, 16.676179], [3.961032, 1.109513, 8.537391], [3.924368, 1.075012, 16.875552], [1.611478, 4.471109, 49.028133], [1.67564, 4.531485, 8.138931], [1.638976, 4.496984, 16.477092], [4.548217, 3.944946, 8.338304], [4.511553, 3.910445, 16.676465], [0.17209, 5.517514, 2.083183], [0.135426, 5.483013, 10.421344], [0.098762, 5.448512, 18.759505], [2.649249, 3.041037, 2.087414], [2.612585, 3.006536, 10.425575], [2.575921, 2.972035, 18.763736], [1.655081, 1.180511, 4.166507], [1.618417, 1.14601, 12.504668], [1.581753, 1.111509, 20.842829], [4.474645, 1.634542, 3.955842], [4.437981, 1.600041, 12.294003], [4.401317, 1.56554, 20.632164], [1.198691, 4.040956, 4.382319], [1.162027, 4.006455, 12.72048], [1.125363, 3.971954, 21.058641], [4.018255, 4.494988, 4.171654], [3.981591, 4.460487, 12.509815], [3.944927, 4.425986, 20.847976], [5.501246, 0.157984, 6.254978], [5.464582, 0.123483, 14.593139], [3.024087, 2.634461, 6.250747], [2.987423, 2.59996, 14.588908], [2.950759, 2.565459, 22.927069], [-0.0, 0.0, -0.0], [5.673336, 5.675499, 8.338161], [5.636672, 5.640998, 16.676322], [2.818336, 2.820499, 8.338161], [2.781672, 2.785998, 16.676322], [5.691668, 5.692749, 4.169081], [5.655004, 5.658248, 12.507242], [5.61834, 5.623747, 20.845403], [2.836668, 2.837749, 4.169081], [2.800004, 2.803248, 12.507242], [2.76334, 2.768747, 20.845403], [2.799454, 5.651786, 2.129073], [2.76279, 5.617285, 10.467234], [2.726126, 5.582784, 18.805395], [0.049596, 2.898925, 2.05964], [0.012932, 2.864424, 10.397801], [-0.023732, 2.829923, 18.735962], [2.873882, 0.023712, 6.209088], [2.837218, -0.010789, 14.547249], [5.62374, 2.776574, 6.278521], [5.587076, 2.742073, 14.616682], [5.550412, 2.707572, 22.954843], [1.06059, 1.599516, 24.528831], [1.06059, 1.599516, 32.620345], [1.06059, 1.599516, 40.711859], [3.926654, 1.078619, 25.218299], [3.926654, 1.078619, 33.309813], [3.926654, 1.078619, 41.401327], [4.02748, 1.173497, 0.265478], [1.581694, 4.441625, 24.687344], [1.581694, 4.441625, 32.778858], [1.581694, 4.441625, 40.870372], [4.447758, 3.920728, 25.376811], [4.447758, 3.920728, 33.468325], [4.447758, 3.920728, 41.559839], [4.548584, 4.015606, 0.42399], [0.314196, 0.167097, 26.9757], [0.314196, 0.167097, 35.067214], [0.314196, 0.167097, 43.158728], [2.23336, 2.785825, 26.9757], [2.23336, 2.785825, 35.067214], [2.23336, 2.785825, 43.158728], [1.06059, 1.599516, 29.422568], [1.06059, 1.599516, 37.514082], [1.06059, 1.599516, 45.605596], [3.926654, 1.078619, 28.733101], [3.926654, 1.078619, 36.824615], [3.926654, 1.078619, 44.916129], [1.581694, 4.441625, 29.264056], [1.581694, 4.441625, 37.35557], [1.581694, 4.441625, 45.447084], [4.447758, 3.920728, 28.574588], [4.447758, 3.920728, 36.666102], [4.447758, 3.920728, 44.757616], [5.194152, 5.353147, 22.929943], [5.194152, 5.353147, 31.021457], [5.194152, 5.353147, 39.112971], [5.194152, 5.353147, 47.204485], [3.274988, 2.734419, 31.021457], [3.274988, 2.734419, 39.112971], [3.274988, 2.734419, 47.204485], [5.609174, 5.615122, 24.952821], [5.609174, 5.615122, 33.044335], [5.609174, 5.615122, 41.135849], [2.754174, 2.760122, 24.952821], [2.754174, 2.760122, 33.044335], [2.754174, 2.760122, 41.135849], [2.855, 2.855, -0.0], [5.609174, 5.615122, 28.998578], [5.609174, 5.615122, 37.090092], [5.609174, 5.615122, 45.181606], [2.754174, 2.760122, 28.998578], [2.754174, 2.760122, 37.090092], [2.754174, 2.760122, 45.181606], [2.787321, 5.427235, 26.9757], [2.787321, 5.427235, 35.067214], [2.787321, 5.427235, 43.158728], [5.584569, 2.557225, 26.9757], [5.584569, 2.557225, 35.067214], [5.584569, 2.557225, 43.158728], [2.721027, 0.093009, 22.929943], [2.721027, 0.093009, 31.021457], [2.721027, 0.093009, 39.112971], [2.721027, 0.093009, 47.204485], [5.633779, 2.963019, 31.021457], [-0.076221, 2.963019, 39.112971], [-0.076221, 2.963019, 47.204485]]}, "structure_after_relaxing_A": {"symbols": ["O", "O", "O", "O", "O", "O", "O", "O", "O", "O", "O", "O", "O", "O", "O", "O", "O", "O", "O", "O", "O", "O", "O", "O", "O", "O", "O", "O", "O", "O", "O", "O", "O", "Hf", "Hf", "Hf", "Hf", "Hf", "Hf", "Hf", "Hf", "Sn", "Sn", "Sn", "Pb", "Pb", "Pb", "Pb", "Pb", "Pb", "Pb", "Pb", "Pb", "Pb", "Pb", "O", "O", "O", "O", "O", "O", "O", "O", "O", "O", "O", "O", "O", "O", "O", "O", "O", "O", "O", "O", "O", "O", "O", "O", "O", "O", "O", "O", "O", "O", "O", "O", "O", "O", "O", "O", "O", "O", "O", "Hf", "Hf", "Hf", "Hf", "Hf", "Hf", "Hf", "Hf", "Hf", "Hf", "Hf", "Hf", "Hf", "Sr", "Sr", "Sr", "Ca", "Ca", "Ca", "Sr", "Sr", "Sr", "Sr", "Ca", "Ca", "Ca"], "cell": [[5.71, 0.0, 0.0], [0.0, 5.71, 0.0], [-0.100826, -0.094878, 49.227363]], "positions": [[1.054109, 1.591901, 48.870646], [1.088455, 1.696052, 8.338018], [1.036949, 1.677918, 16.650779], [3.961032, 1.109513, 8.537391], [3.922325, 1.082125, 16.872492], [1.546084, 4.413136, 48.966023], [1.67564, 4.531485, 8.138931], [1.634475, 4.500645, 16.46736], [4.548217, 3.944946, 8.338304], [4.502284, 3.920649, 16.69887], [0.262659, 5.651711, 2.082834], [0.135426, 5.483013, 10.421344], [0.133607, 5.49251, 18.748833], [2.55774, 2.78896, 2.088906], [2.612585, 3.006536, 10.425575], [2.530661, 2.938622, 18.755597], [1.667442, 1.158726, 4.284862], [1.618417, 1.14601, 12.504668], [1.549515, 1.158227, 20.952978], [4.457667, 1.605209, 3.952843], [4.437981, 1.600041, 12.294003], [4.38416, 1.56582, 20.615138], [1.198432, 4.026906, 4.359548], [1.162027, 4.006455, 12.72048], [1.168133, 4.034023, 21.07921], [4.057353, 4.448472, 4.082363], [3.981591, 4.460487, 12.509815], [3.93474, 4.452784, 20.739969], [5.481377, 0.126, 6.254863], [5.464582, 0.123483, 14.593139], [3.051992, 2.66207, 6.252578], [2.987423, 2.59996, 14.588908], [3.056903, 2.707367, 22.897262], [-0.023545, 0.02813, -0.00775], [5.673336, 5.675499, 8.338161], [5.637531, 5.647783, 16.674552], [2.818336, 2.820499, 8.338161], [2.775359, 2.789868, 16.673084], [5.704719, 5.689917, 4.164286], [5.655004, 5.658248, 12.507242], [5.606519, 5.627777, 20.835666], [2.829448, 2.829695, 4.166573], [2.800004, 2.803248, 12.507242], [2.768886, 2.788284, 20.834392], [2.822476, 5.792097, 2.135005], [2.76279, 5.617285, 10.467234], [2.725677, 5.601451, 18.811705], [0.024896, 2.91843, 2.099609], [0.012932, 2.864424, 10.397801], [-0.028595, 2.827672, 18.711379], [2.885727, 0.017045, 6.216186], [2.837218, -0.010789, 14.547249], [5.620482, 2.780351, 6.282855], [5.587076, 2.742073, 14.616682], [5.576182, 2.682731, 22.892], [1.058481, 1.601789, 24.735401], [1.06059, 1.599516, 32.620345], [1.059789, 1.598494, 40.705731], [3.944846, 1.081846, 25.204572], [3.926654, 1.078619, 33.309813], [3.922276, 1.081132, 41.399827], [3.967032, 1.121681, 0.197399], [1.644114, 4.487391, 24.736295], [1.581694, 4.441625, 32.778858], [1.576241, 4.442099, 40.867941], [4.460048, 3.910277, 25.323631], [4.447758, 3.920728, 33.468325], [4.441414, 3.924835, 41.565117], [4.574497, 3.978657, 0.217238], [0.29581, 0.129993, 26.989769], [0.314196, 0.167097, 35.067214], [0.308876, 0.176143, 43.156771], [2.261276, 2.80424, 26.988829], [2.23336, 2.785825, 35.067214], [2.221717, 2.788472, 43.156226], [1.067008, 1.5911, 29.412036], [1.06059, 1.599516, 37.514082], [1.036733, 1.619696, 45.607308], [3.927846, 1.06638, 28.743998], [3.926654, 1.078619, 36.824615], [3.913742, 1.087726, 44.908705], [1.587593, 4.433489, 29.282071], [1.581694, 4.441625, 37.35557], [1.57743, 4.45833, 45.434978], [4.463359, 3.902266, 28.579239], [4.447758, 3.920728, 36.666102], [4.433004, 3.931298, 44.774597], [5.33255, 5.704372, 22.901104], [5.19113, 5.345907, 31.026631], [5.194152, 5.353147, 39.112971], [5.211308, 5.389336, 47.200977], [3.282468, 2.72895, 31.026779], [3.274988, 2.734419, 39.112971], [3.233405, 2.715924, 47.204229], [5.631837, 5.572808, 24.972262], [5.609174, 5.615122, 33.044335], [5.605557, 5.618867, 41.135187], [2.742116, 2.735235, 24.97555], [2.754174, 2.760122, 33.044335], [2.749225, 2.761805, 41.134612], [2.863307, 2.887425, -0.006789], [5.611083, 5.602369, 29.010315], [5.609174, 5.615122, 37.090092], [5.601327, 5.626713, 45.176421], [2.768392, 2.758936, 29.009686], [2.754174, 2.760122, 37.090092], [2.732095, 2.762677, 45.17719], [2.788054, 5.433325, 26.974989], [2.787321, 5.427235, 35.067214], [2.780253, 5.429266, 43.157136], [5.607985, 2.522685, 26.965051], [5.584569, 2.557225, 35.067214], [5.569917, 2.564779, 43.171847], [2.763259, -0.069505, 22.848758], [2.723895, 0.093715, 31.026965], [2.721027, 0.093009, 39.112971], [2.71293, 0.091262, 47.209276], [5.641623, 2.958888, 31.017527], [-0.076221, 2.963019, 39.112971], [-0.107197, 2.987535, 47.241234]]}}, "run_times": ["r²SCAN relaxation of a strained layer in the DFT code, 4 runs (20 atoms): 66 to 128 s each on 16 vCPUs (AMD EPYC, Intel Xeon).", "r²SCAN bands and permittivity of a strained layer in the DFT code, 2 runs (20 atoms): 122 to 224 s each on 16 vCPUs (AMD EPYC, Intel Xeon).", "r²SCAN, HSE06, dielectric-dependent hybrid and spin–orbit levels of a strained layer in the DFT code, 2 runs (20 atoms): 254 to 599 s each on 16 vCPUs (AMD EPYC, Intel Xeon).", "r²SCAN relaxation of the superlattice (120 atoms): 878 s on 16 vCPUs (Intel Xeon)."]}